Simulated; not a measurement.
{"formula": "Zn2TeO5", "space_group": "C2/c", "property": "band gap under pressure", "method": {"name": "r²SCAN, from cells of slightly less and more volume with the shape and atoms relaxed, at 0 K", "program": "dft", "known_error": "In our tests of r²SCAN on nine mostly stiff crystals without moments, the gap's dE/d ln V was on average 1.0 eV from the measured one and its dE/dP 7 meV per GPa, though a soft crystal's error per GPa can be many times that."}, "notes": ["The slopes leave out spin–orbit coupling, which can change them.", "The remaining notes are on the crystal's structure and ground state.", "The gap of an oxide of Zn, Cd, In or tetravalent Sn in r²SCAN is often half the real one."], "structure": {"cell": {"a": 10.284, "b": 5.198, "c": 7.172, "beta": 111.28}, "sites": [["Zn", "8f", 0.1408, 0.4835, 0.2378], ["Te", "4a", 0, 0, 0], ["O", "4e", 0, 0.8287, 0.25], ["O", "8f", 0.0823, 0.3157, 0.4611], ["O", "8f", 0.178, 0.1466, 0.1374]], "relaxed_in": "r²SCAN", "starting_structure": "a calculated one from the Alexandria database"}, "values": {"gap_slope_with_pressure_meV_per_GPa": 38.7, "gap_slope_with_log_volume_eV": -5.79, "least_direct_gap_slope_with_log_volume_eV": -5.77, "hydrostatic_bulk_modulus_GPa": 150}, "ground_state": {"method": "r²SCAN", "program": "dft", "energy_above_hull_meV_per_atom": 20, "band_gap_eV": 1.88, "band_gap_with_spin_orbit_eV": 1.88, "magnetic_order": "none"}, "notes_on_the_results": {"notes": ["With 2% less and more volume (steps of 0.02 in ln V), and the shape and atoms relaxed, the pressure changes by +3.17 and −2.81 GPa, which is a bulk modulus of 150 GPa. Each 1% of volume changes a by 0.40%, b by 0.41% and c by 0.29%, and the angles too.", "The r²SCAN gap changes by +118 meV when squeezed and by −114 meV when stretched, so dE/d ln V is −5.79 eV and dE/dP is 38.7 meV per GPa.", "The least direct gap changes by +119 meV when squeezed and by −112 meV when stretched, so its dE/d ln V is −5.77 eV and its dE/dP is 38.6 meV per GPa."]}, "run_times": {"this_property": ["r²SCAN relaxation in a fixed cell, 7 runs (16 atoms, 245 k-points): from 9 s (1 step) to 21 s (5 steps) on 16 vCPUs (AMD EPYC), summing to 2.0 min.", "r²SCAN single point with band energies, 3 runs (16 atoms, 60 k-points): from 8 s (bands at 62 k-points) to 9 s (bands at 61 k-points) on 16 vCPUs (AMD EPYC), summing to 25 s.", "Together these used 38 vCPU-minutes."]}}